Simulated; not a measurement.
{"material": "amorphous Al₁O₁.₀₉N₀.₂₇ on GaN", "family": "amorphous insulators on GaN and silicon carbide", "design": {"channel": "GaN", "host": "Al", "guest": null, "share": 0.5, "nitrogen": 0.2}, "what": "one periodic stack of amorphous Al₁O₁.₀₉N₀.₂₇ and GaN(0001), with two interfaces", "formula": "Al57Ga120H18N137O69", "method": "Quenched from the melt with the learned potential PET-MAD, and partly relaxed in r²SCAN with the channel's inner planes held. The barriers use this stack's line-up, HSE06 edges for the channel, and dielectric-dependent PBE0 edges for the vibrating glass. The channel is two mirrored halves, whose backs are capped with hydrogen and face each other across a gap.", "check_against_measurements": {"summary": "Barriers for holes were compared with 18 photoemission values from three groups, mostly of simple oxides on GaN. A change of insulator within one group's values was 0.63 eV off, against 1.03 eV for predicting no change, but among the metal oxides alone it was hardly better than predicting no change. Barriers for electrons failed the same check (1.6 eV off, no better than no change), and oxynitrides, the interface's own dipole and the other properties are unchecked.", "properties": {"barrier for holes": {"bar": "missed, with an error in a change of 0.63 eV, where 0.5 was allowed and predicting no change gives 1.03", "least_change_taken_as_resolved": "0.65 eV"}}, "failed": {"barrier for electrons": "an error in a change of 1.63 eV, against a bar of 0.50 and 1.60 for predicting no change"}}, "known_limit": "Against 12 measured cases on GaN and SiC, ten of this method's conduction edges were within about 0.8 eV, as often high as low. MgO's was about 3 eV too low, and that of an oxide of Al and Ti 1.5 eV too high. So a change in the barrier for electrons between insulators was no better than predicting none.", "caveats": ["By our own rule, a cell is partly crystallised if its cations' strongest Bragg peak is over half a perfect crystal's. Glassy ones have 0.15 to 0.4 of it, and some lie between.", "The hybrid's gaps of these glasses can miss those of real films by about 2 eV either way. Silica's is 9.9 eV against a measured 8.9 (Afanas'ev and Stesmans, 2000), and MgO's barriers on GaN are 2.3 eV for holes and 0.1 for electrons, against a measured 1.2 and 2.8 (Supardan and colleagues, 2019)."], "against_photoemission": "This very pair wasn't compared. In the check's Al₂O₃ on GaN, the insulator's conduction edge over the channel's valence edge is 0.13 eV above the median of 3 series of measurements (whose values span 0.8 eV), and the barrier for holes is within 0.1 eV of the median of 2 series of measurements (whose values span 0.8 eV). Nitrogen moves the valence edge, and this design may miss by another amount.", "quench_ps": 13.8, "partly_crystallised": false, "strongest_bragg_peak_of_the_cations": 0.206, "barriers_ev": {"electrons": 2.17, "holes": 0.601}, "r2scan_gap_at_one_k_point_ev": 1.004, "largest_force_left_ev_angstrom": 0.023, "structure_from_learned_potential": {"lattice_angstrom": [[9.567, 5.524, 0.0], [-9.567, 5.524, 0.0], [0.0, 0.0, 46.379]], "sites_fractional": [["Ga", 0.0022, 0.5021, 0.6039], ["Ga", 0.1666, 0.8337, 0.6028], ["Ga", 0.9972, 0.0031, 0.6032], ["Ga", 0.1662, 0.3344, 0.6076], ["Ga", 0.3362, 0.6649, 0.6051], ["Ga", 0.3296, 0.162, 0.6075], ["Ga", 0.5014, 0.5029, 0.6044], ["Ga", 0.6681, 0.8366, 0.6024], ["Ga", 0.5022, 0.9986, 0.6063], ["Ga", 0.6707, 0.3377, 0.605], ["Ga", 0.8335, 0.6717, 0.6039], ["Ga", 0.8363, 0.1721, 0.6006], ["N", 0.1716, 0.6688, 0.5909], ["N", 0.3366, 0.0016, 0.5924], ["N", 0.169, 0.1689, 0.5923], ["N", 0.3335, 0.4977, 0.5913], ["N", 0.4985, 0.8333, 0.5913], ["N", 0.4982, 0.3311, 0.5935], ["N", 0.6661, 0.6681, 0.5899], ["N", 0.8315, 0.0028, 0.5887], ["N", 0.6627, 0.1674, 0.5914], ["N", 0.8347, 0.5035, 0.5903], ["N", 0.0019, 0.8376, 0.5903], ["N", 0.0066, 0.339, 0.5895], ["Ga", 0.1675, 0.6664, 0.5487], ["Ga", 0.3343, 0.0009, 0.5494], ["Ga", 0.1676, 0.1678, 0.5496], ["Ga", 0.3327, 0.4991, 0.5492], ["Ga", 0.4992, 0.8332, 0.5489], ["Ga", 0.4994, 0.3327, 0.5498], ["Ga", 0.6666, 0.6665, 0.5483], ["Ga", 0.8332, 0.0001, 0.5476], ["Ga", 0.6653, 0.1666, 0.5488], ["Ga", 0.8337, 0.5004, 0.5487], ["Ga", 0.9999, 0.8338, 0.5484], ["Ga", 0.0023, 0.3349, 0.5483], ["N", 0.0, 0.5, 0.5352], ["N", 0.1667, 0.8333, 0.5352], ["N", 0.0, 0.0, 0.5352], ["N", 0.1667, 0.3333, 0.5352], ["N", 0.3333, 0.6667, 0.5352], ["N", 0.3333, 0.1667, 0.5352], ["N", 0.5, 0.5, 0.5352], ["N", 0.6667, 0.8333, 0.5352], ["N", 0.5, 0.0, 0.5352], ["N", 0.6667, 0.3333, 0.5352], ["N", 0.8333, 0.6667, 0.5352], ["N", 0.8333, 0.1667, 0.5352], ["Ga", 0.0, 0.5, 0.493], ["Ga", 0.1667, 0.8333, 0.493], ["Ga", 0.0, 0.0, 0.493], ["Ga", 0.1667, 0.3333, 0.493], ["Ga", 0.3333, 0.6667, 0.493], ["Ga", 0.3333, 0.1667, 0.493], ["Ga", 0.5, 0.5, 0.493], ["Ga", 0.6667, 0.8333, 0.493], ["Ga", 0.5, 0.0, 0.493], ["Ga", 0.6667, 0.3333, 0.493], ["Ga", 0.8333, 0.6667, 0.493], ["Ga", 0.8333, 0.1667, 0.493], ["N", 0.1667, 0.6667, 0.4792], ["N", 0.3333, 1.0, 0.4792], ["N", 0.1667, 0.1667, 0.4792], ["N", 0.3333, 0.5, 0.4792], ["N", 0.5, 0.8333, 0.4792], ["N", 0.5, 0.3333, 0.4792], ["N", 0.6667, 0.6667, 0.4792], ["N", 0.8333, 1.0, 0.4792], ["N", 0.6667, 0.1667, 0.4792], ["N", 0.8333, 0.5, 0.4792], ["N", 0.0, 0.8333, 0.4792], ["N", 1.0, 0.3333, 0.4792], ["Ga", 0.1667, 0.6667, 0.437], ["Ga", 0.3333, 1.0, 0.437], ["Ga", 0.1667, 0.1667, 0.437], ["Ga", 0.3333, 0.5, 0.437], ["Ga", 0.5, 0.8333, 0.437], ["Ga", 0.5, 0.3333, 0.437], ["Ga", 0.6667, 0.6667, 0.437], ["Ga", 0.8333, 1.0, 0.437], ["Ga", 0.6667, 0.1667, 0.437], ["Ga", 0.8333, 0.5, 0.437], ["Ga", 0.0, 0.8333, 0.437], ["Ga", 1.0, 0.3333, 0.437], ["N", 0.0, 0.5, 0.4232], ["N", 0.1667, 0.8333, 0.4232], ["N", 0.0, 0.0, 0.4232], ["N", 0.1667, 0.3333, 0.4232], ["N", 0.3333, 0.6667, 0.4232], ["N", 0.3333, 0.1667, 0.4232], ["N", 0.5, 0.5, 0.4232], ["N", 0.6667, 0.8333, 0.4232], ["N", 0.5, 0.0, 0.4232], ["N", 0.6667, 0.3333, 0.4232], ["N", 0.8333, 0.6667, 0.4232], ["N", 0.8333, 0.1667, 0.4232], ["Ga", 0.0, 0.5, 0.381], ["Ga", 0.1667, 0.8333, 0.381], ["Ga", 0.0, 0.0, 0.381], ["Ga", 0.1667, 0.3333, 0.381], ["Ga", 0.3333, 0.6667, 0.381], ["Ga", 0.3333, 0.1667, 0.381], ["Ga", 0.5, 0.5, 0.381], ["Ga", 0.6667, 0.8333, 0.381], ["Ga", 0.5, 0.0, 0.381], ["Ga", 0.6667, 0.3333, 0.381], ["Ga", 0.8333, 0.6667, 0.381], ["Ga", 0.8333, 0.1667, 0.381], ["N", 0.1667, 0.6667, 0.3672], ["N", 0.3333, 1.0, 0.3672], ["N", 0.1667, 0.1667, 0.3672], ["N", 0.3333, 0.5, 0.3672], ["N", 0.5, 0.8333, 0.3672], ["N", 0.5, 0.3333, 0.3672], ["N", 0.6667, 0.6667, 0.3672], ["N", 0.8333, 1.0, 0.3672], ["N", 0.6667, 0.1667, 0.3672], ["N", 0.8333, 0.5, 0.3672], ["N", 0.0, 0.8333, 0.3672], ["N", 1.0, 0.3333, 0.3672], ["H", 0.3333, 1.0, 0.3452], ["H", 0.1667, 0.1667, 0.3452], ["H", 0.3333, 0.5, 0.3452], ["H", 0.5, 0.8333, 0.3452], ["H", 0.6667, 0.6667, 0.3452], ["H", 0.6667, 0.1667, 0.3452], ["H", 0.8333, 0.5, 0.3452], ["H", 0.0, 0.8333, 0.3452], ["H", 1.0, 0.3333, 0.3452], ["Ga", 0.9978, 0.4954, 0.0026], ["Ga", 0.1712, 0.8295, 0.0021], ["Ga", 0.0057, 0.0033, 0.9997], ["Ga", 0.1615, 0.3323, 0.0003], ["Ga", 0.3365, 0.6624, 0.9974], ["Ga", 0.3355, 0.163, 0.0021], ["Ga", 0.4982, 0.4943, 0.9998], ["Ga", 0.6665, 0.8405, 0.9995], ["Ga", 0.4971, 0.9953, 0.0008], ["Ga", 0.6664, 0.337, 0.0026], ["Ga", 0.8425, 0.6741, 0.9962], ["Ga", 0.8218, 0.1564, 0.9975], ["N", 0.1688, 0.6607, 0.0143], ["N", 0.3322, 0.997, 0.0151], ["N", 0.1701, 0.1697, 0.0136], ["N", 0.3316, 0.4956, 0.0132], ["N", 0.4962, 0.8298, 0.0145], ["N", 0.498, 0.3318, 0.0152], ["N", 0.6693, 0.6686, 0.0104], ["N", 0.8402, 0.0028, 0.0138], ["N", 0.6642, 0.1651, 0.0139], ["N", 0.8344, 0.5057, 0.0136], ["N", 0.0048, 0.8359, 0.0133], ["N", 0.9923, 0.3252, 0.0134], ["Ga", 0.1681, 0.666, 0.0562], ["Ga", 0.3336, 0.9996, 0.0568], ["Ga", 0.1668, 0.1671, 0.056], ["Ga", 0.3331, 0.5001, 0.0555], ["Ga", 0.4991, 0.8324, 0.0559], ["Ga", 0.4995, 0.3334, 0.0568], ["Ga", 0.6677, 0.6675, 0.0546], ["Ga", 0.8346, 0.0011, 0.0557], ["Ga", 0.6669, 0.1659, 0.0559], ["Ga", 0.8337, 0.5017, 0.056], ["Ga", 0.0002, 0.8335, 0.0557], ["Ga", 0.9985, 0.3313, 0.0559], ["N", 0.0, 0.5, 0.0698], ["N", 0.1667, 0.8333, 0.0698], ["N", 0.0, 0.0, 0.0698], ["N", 0.1667, 0.3333, 0.0698], ["N", 0.3333, 0.6667, 0.0698], ["N", 0.3333, 0.1667, 0.0698], ["N", 0.5, 0.5, 0.0698], ["N", 0.6667, 0.8333, 0.0698], ["N", 0.5, 0.0, 0.0698], ["N", 0.6667, 0.3333, 0.0698], ["N", 0.8333, 0.6667, 0.0698], ["N", 0.8333, 0.1667, 0.0698], ["Ga", 0.0, 0.5, 0.112], ["Ga", 0.1667, 0.8333, 0.112], ["Ga", 0.0, 0.0, 0.112], ["Ga", 0.1667, 0.3333, 0.112], ["Ga", 0.3333, 0.6667, 0.112], ["Ga", 0.3333, 0.1667, 0.112], ["Ga", 0.5, 0.5, 0.112], ["Ga", 0.6667, 0.8333, 0.112], ["Ga", 0.5, 0.0, 0.112], ["Ga", 0.6667, 0.3333, 0.112], ["Ga", 0.8333, 0.6667, 0.112], ["Ga", 0.8333, 0.1667, 0.112], ["N", 0.1667, 0.6667, 0.1258], ["N", 0.3333, 1.0, 0.1258], ["N", 0.1667, 0.1667, 0.1258], ["N", 0.3333, 0.5, 0.1258], ["N", 0.5, 0.8333, 0.1258], ["N", 0.5, 0.3333, 0.1258], ["N", 0.6667, 0.6667, 0.1258], ["N", 0.8333, 1.0, 0.1258], ["N", 0.6667, 0.1667, 0.1258], ["N", 0.8333, 0.5, 0.1258], ["N", 0.0, 0.8333, 0.1258], ["N", 1.0, 0.3333, 0.1258], ["Ga", 0.1667, 0.6667, 0.168], ["Ga", 0.3333, 1.0, 0.168], ["Ga", 0.1667, 0.1667, 0.168], ["Ga", 0.3333, 0.5, 0.168], ["Ga", 0.5, 0.8333, 0.168], ["Ga", 0.5, 0.3333, 0.168], ["Ga", 0.6667, 0.6667, 0.168], ["Ga", 0.8333, 1.0, 0.168], ["Ga", 0.6667, 0.1667, 0.168], ["Ga", 0.8333, 0.5, 0.168], ["Ga", 0.0, 0.8333, 0.168], ["Ga", 1.0, 0.3333, 0.168], ["N", 0.0, 0.5, 0.1818], ["N", 0.1667, 0.8333, 0.1818], ["N", 0.0, 0.0, 0.1818], ["N", 0.1667, 0.3333, 0.1818], ["N", 0.3333, 0.6667, 0.1818], ["N", 0.3333, 0.1667, 0.1818], ["N", 0.5, 0.5, 0.1818], ["N", 0.6667, 0.8333, 0.1818], ["N", 0.5, 0.0, 0.1818], ["N", 0.6667, 0.3333, 0.1818], ["N", 0.8333, 0.6667, 0.1818], ["N", 0.8333, 0.1667, 0.1818], ["Ga", 0.0, 0.5, 0.224], ["Ga", 0.1667, 0.8333, 0.224], ["Ga", 0.0, 0.0, 0.224], ["Ga", 0.1667, 0.3333, 0.224], ["Ga", 0.3333, 0.6667, 0.224], ["Ga", 0.3333, 0.1667, 0.224], ["Ga", 0.5, 0.5, 0.224], ["Ga", 0.6667, 0.8333, 0.224], ["Ga", 0.5, 0.0, 0.224], ["Ga", 0.6667, 0.3333, 0.224], ["Ga", 0.8333, 0.6667, 0.224], ["Ga", 0.8333, 0.1667, 0.224], ["N", 0.1667, 0.6667, 0.2378], ["N", 0.3333, 1.0, 0.2378], ["N", 0.1667, 0.1667, 0.2378], ["N", 0.3333, 0.5, 0.2378], ["N", 0.5, 0.8333, 0.2378], ["N", 0.5, 0.3333, 0.2378], ["N", 0.6667, 0.6667, 0.2378], ["N", 0.8333, 1.0, 0.2378], ["N", 0.6667, 0.1667, 0.2378], ["N", 0.8333, 0.5, 0.2378], ["N", 0.0, 0.8333, 0.2378], ["N", 1.0, 0.3333, 0.2378], ["H", 0.3333, 1.0, 0.2598], ["H", 0.1667, 0.1667, 0.2598], ["H", 0.3333, 0.5, 0.2598], ["H", 0.5, 0.8333, 0.2598], ["H", 0.6667, 0.6667, 0.2598], ["H", 0.6667, 0.1667, 0.2598], ["H", 0.8333, 0.5, 0.2598], ["H", 0.0, 0.8333, 0.2598], ["H", 1.0, 0.3333, 0.2598], ["Al", 0.7577, 0.6452, 0.9284], ["N", 0.9055, 0.1932, 0.8523], ["O", 0.1201, 0.3007, 0.9589], ["O", 0.4664, 0.3319, 0.7481], ["Al", 0.5624, 0.7553, 0.7275], ["Al", 0.3197, 0.9623, 0.6611], ["N", 0.5792, 0.0594, 0.8663], ["O", 0.7342, 0.0357, 0.8098], ["Al", 0.8358, 0.6801, 0.7117], ["N", 0.8989, 0.7061, 0.955], ["Al", 0.1911, 0.1412, 0.793], ["O", 0.2364, 0.2799, 0.8606], ["Al", 0.2964, 0.7597, 0.9389], ["O", 0.4627, 0.6045, 0.8436], ["O", 0.3706, 0.257, 0.8064], ["O", 0.6426, 0.7046, 0.938], ["Al", 0.7838, 0.6327, 0.8162], ["O", 0.9389, 0.5023, 0.7653], ["O", 0.0102, 0.9873, 0.8666], ["O", 0.9767, 0.338, 0.9079], ["Al", 0.0573, 0.1588, 0.8541], ["Al", 0.5699, 0.2067, 0.8805], ["Al", 0.7021, 0.6953, 0.7671], ["Al", 0.1915, 0.1913, 0.9463], ["Al", 0.5262, 0.3553, 0.7843], ["O", 0.1624, 0.8262, 0.6438], ["O", 0.5048, 0.7876, 0.808], ["N", 0.5194, 0.1877, 0.9187], ["O", 0.6511, 0.4824, 0.9136], ["O", 0.3829, 0.5165, 0.6981], ["O", 0.4726, 0.4572, 0.9597], ["O", 0.4847, 0.0288, 0.962], ["O", 0.7473, 0.7656, 0.8045], ["N", 0.1716, 0.4514, 0.7481], ["O", 0.2979, 0.8825, 0.6955], ["Al", 0.2801, 0.5618, 0.7213], ["O", 0.7522, 0.3525, 0.8753], ["O", 0.3488, 0.9005, 0.9143], ["Al", 0.3593, 0.2261, 0.8443], ["N", 0.36, 0.6603, 0.9571], ["Al", 0.6829, 0.4692, 0.8754], ["N", 0.6887, 0.8525, 0.8611], ["O", 0.3035, 0.1218, 0.6491], ["N", 0.1834, 0.6109, 0.8094], ["O", 0.3852, 0.0705, 0.7397], ["O", 0.1792, 0.5883, 0.6943], ["Al", 0.4574, 0.9074, 0.8858], ["O", 0.484, 0.9738, 0.6476], ["N", 0.9532, 0.2925, 0.7828], ["Al", 0.5037, 0.4563, 0.7171], ["Al", 0.9803, 0.6776, 0.7668], ["Al", 0.7144, 0.0341, 0.8509], ["O", 0.0749, 0.1397, 0.6871], ["O", 0.8479, 0.2071, 0.639], ["O", 0.8779, 0.7571, 0.9016], ["O", 0.5713, 0.7707, 0.689], ["O", 0.7524, 0.6092, 0.8522], ["Al", 0.372, 0.3757, 0.8867], ["O", 0.29, 0.0586, 0.8561], ["O", 0.888, 0.2913, 0.6899], ["Al", 0.302, 0.1889, 0.733], ["N", 0.8585, 0.7173, 0.7498], ["Al", 0.1452, 0.9412, 0.8749], ["O", 0.5549, 0.6043, 0.7418], ["N", 0.3448, 0.7338, 0.8674], ["O", 0.8734, 0.8501, 0.6963], ["Al", 0.471, 0.6195, 0.6671], ["O", 0.7969, 0.0327, 0.6806], ["Al", 0.456, 0.5878, 0.9396], ["Al", 0.6841, 0.8809, 0.9326], ["Al", 0.6814, 0.518, 0.6597], ["O", 0.6344, 0.2739, 0.7827], ["O", 0.3374, 0.6293, 0.6456], ["Al", 0.9881, 0.0134, 0.7142], ["O", 0.5273, 0.5197, 0.645], ["O", 0.3586, 0.2786, 0.6997], ["O", 0.5182, 0.9758, 0.7624], ["Al", 0.9829, 0.3366, 0.9443], ["Al", 0.1467, 0.7197, 0.7098], ["N", 0.6709, 0.5334, 0.6974], ["Al", 0.3473, 0.6737, 0.8286], ["Al", 0.9593, 0.1635, 0.6622], ["N", 0.0084, 0.516, 0.6452], ["O", 0.1866, 0.2133, 0.7594], ["O", 0.6502, 0.5255, 0.7912], ["O", 0.1892, 0.8033, 0.9621], ["Al", 0.8163, 0.3274, 0.7691], ["O", 0.9241, 0.1187, 0.7323], ["O", 0.7045, 0.373, 0.646], ["Al", 0.0668, 0.6483, 0.831], ["Al", 0.9133, 0.1745, 0.8118], ["Al", 0.9806, 0.8957, 0.9317], ["O", 0.4275, 0.5463, 0.9011], ["O", 0.8095, 0.2124, 0.958], ["Al", 0.3537, 0.0406, 0.9348], ["Al", 0.0585, 0.2667, 0.753], ["Al", 0.4917, 0.6992, 0.8786], ["O", 0.9549, 0.0073, 0.6414], ["O", 0.675, 0.8508, 0.7565], ["Al", 0.8266, 0.8525, 0.6594], ["N", 0.154, 0.3283, 0.6491], ["O", 0.1421, 0.0159, 0.7265], ["Al", 0.611, 0.919, 0.7835], ["Al", 0.1625, 0.6653, 0.8808], ["O", 0.0437, 0.0269, 0.9593], ["O", 0.6824, 0.9386, 0.9666], ["O", 0.3202, 0.2861, 0.9194], ["Al", 0.6359, 0.1834, 0.9481], ["O", 0.1325, 0.6539, 0.9177], ["Al", 0.423, 0.9161, 0.726], ["N", 0.5022, 0.3356, 0.8675], ["O", 0.9863, 0.6795, 0.6937], ["Al", 0.1634, 0.5041, 0.6605], ["O", 0.0007, 0.4925, 0.9619], ["O", 0.1126, 0.7754, 0.8611], ["O", 0.0608, 0.1432, 0.815], ["O", 0.3976, 0.7428, 0.7303], ["O", 0.5864, 0.0076, 0.7052], ["N", 0.1514, 0.7598, 0.7473], ["O", 0.1803, 0.9845, 0.787], ["Al", 0.6186, 0.7468, 0.8288], ["Al", 0.511, 0.3379, 0.9377], ["O", 0.8528, 0.9541, 0.9166], ["Al", 0.0976, 0.4966, 0.7783], ["O", 0.1542, 0.9714, 0.9145], ["Al", 0.6138, 0.935, 0.6714], ["Al", 0.2394, 0.23, 0.6704], ["O", 0.029, 0.5201, 0.8606], ["Al", 0.9981, 0.6777, 0.6561], ["Al", 0.8407, 0.8737, 0.8815], ["Al", 0.0309, 0.6536, 0.9474], ["Al", 0.1981, 0.936, 0.7532], ["Al", 0.5585, 0.1468, 0.7552], ["Al", 0.914, 0.3467, 0.8743], ["O", 0.5429, 0.8341, 0.9081], ["O", 0.7278, 0.2193, 0.739], ["O", 0.3233, 0.1536, 0.9612], ["N", 0.8383, 0.6869, 0.6449], ["O", 0.9518, 0.667, 0.807], ["O", 0.6655, 0.8366, 0.6423], ["Al", 0.8498, 0.3493, 0.6584], ["O", 0.6408, 0.335, 0.9632], ["Al", 0.7859, 0.1395, 0.7119]]}, "structure_after_r2scan": {"lattice_angstrom": [[9.567, 5.524, 0.0], [-9.567, 5.524, 0.0], [0.0, 0.0, 46.379]], "sites_fractional": [["Ga", 1.0, 0.5021, 0.6044], ["Ga", 0.1646, 0.8334, 0.6032], ["Ga", 0.9951, 0.003, 0.6039], ["Ga", 0.1635, 0.3341, 0.6081], ["Ga", 0.3341, 0.6645, 0.6055], ["Ga", 0.3273, 0.162, 0.6079], ["Ga", 0.4993, 0.5033, 0.6047], ["Ga", 0.6659, 0.8366, 0.6028], ["Ga", 0.4996, 0.9982, 0.6066], ["Ga", 0.6687, 0.3376, 0.6054], ["Ga", 0.831, 0.6716, 0.6044], ["Ga", 0.8342, 0.1718, 0.6009], ["N", 0.1699, 0.6688, 0.5911], ["N", 0.3344, 0.0015, 0.5925], ["N", 0.167, 0.1688, 0.5925], ["N", 0.3317, 0.4979, 0.5915], ["N", 0.4963, 0.8331, 0.5914], ["N", 0.4965, 0.3313, 0.5936], ["N", 0.6641, 0.6682, 0.59], ["N", 0.8298, 0.0028, 0.5889], ["N", 0.6605, 0.1673, 0.5915], ["N", 0.8326, 0.5034, 0.5905], ["N", 0.0001, 0.8377, 0.5905], ["N", 0.0045, 0.3391, 0.5897], ["Ga", 0.1673, 0.6665, 0.549], ["Ga", 0.3341, 0.001, 0.5496], ["Ga", 0.1672, 0.1679, 0.5499], ["Ga", 0.3325, 0.4991, 0.5494], ["Ga", 0.499, 0.8332, 0.5491], ["Ga", 0.4992, 0.3327, 0.55], ["Ga", 0.6665, 0.6666, 0.5485], ["Ga", 0.833, 0.0001, 0.5478], ["Ga", 0.665, 0.1666, 0.549], ["Ga", 0.8335, 0.5005, 0.5489], ["Ga", 0.9997, 0.8339, 0.5487], ["Ga", 0.0022, 0.335, 0.5485], ["N", 0.0, 0.5, 0.5352], ["N", 0.1667, 0.8333, 0.5352], ["N", 0.0, 0.0, 0.5352], ["N", 0.1667, 0.3333, 0.5352], ["N", 0.3333, 0.6667, 0.5352], ["N", 0.3333, 0.1667, 0.5352], ["N", 0.5, 0.5, 0.5352], ["N", 0.6667, 0.8333, 0.5352], ["N", 0.5, 0.0, 0.5352], ["N", 0.6667, 0.3333, 0.5352], ["N", 0.8333, 0.6667, 0.5352], ["N", 0.8333, 0.1667, 0.5352], ["Ga", 0.0, 0.5, 0.493], ["Ga", 0.1667, 0.8333, 0.493], ["Ga", 0.0, 0.0, 0.493], ["Ga", 0.1667, 0.3333, 0.493], ["Ga", 0.3333, 0.6667, 0.493], ["Ga", 0.3333, 0.1667, 0.493], ["Ga", 0.5, 0.5, 0.493], ["Ga", 0.6667, 0.8333, 0.493], ["Ga", 0.5, 0.0, 0.493], ["Ga", 0.6667, 0.3333, 0.493], ["Ga", 0.8333, 0.6667, 0.493], ["Ga", 0.8333, 0.1667, 0.493], ["N", 0.1667, 0.6667, 0.4792], ["N", 0.3333, 1.0, 0.4792], ["N", 0.1667, 0.1667, 0.4792], ["N", 0.3333, 0.5, 0.4792], ["N", 0.5, 0.8333, 0.4792], ["N", 0.5, 0.3333, 0.4792], ["N", 0.6667, 0.6667, 0.4792], ["N", 0.8333, 1.0, 0.4792], ["N", 0.6667, 0.1667, 0.4792], ["N", 0.8333, 0.5, 0.4792], ["N", 0.0, 0.8333, 0.4792], ["N", 1.0, 0.3333, 0.4792], ["Ga", 0.1667, 0.6667, 0.437], ["Ga", 0.3333, 1.0, 0.437], ["Ga", 0.1667, 0.1667, 0.437], ["Ga", 0.3333, 0.5, 0.437], ["Ga", 0.5, 0.8333, 0.437], ["Ga", 0.5, 0.3333, 0.437], ["Ga", 0.6667, 0.6667, 0.437], ["Ga", 0.8333, 1.0, 0.437], ["Ga", 0.6667, 0.1667, 0.437], ["Ga", 0.8333, 0.5, 0.437], ["Ga", 0.0, 0.8333, 0.437], ["Ga", 1.0, 0.3333, 0.437], ["N", 0.0, 0.5, 0.4232], ["N", 0.1667, 0.8333, 0.4232], ["N", 0.0, 0.0, 0.4232], ["N", 0.1667, 0.3333, 0.4232], ["N", 0.3333, 0.6667, 0.4232], ["N", 0.3333, 0.1667, 0.4232], ["N", 0.5, 0.5, 0.4232], ["N", 0.6667, 0.8333, 0.4232], ["N", 0.5, 0.0, 0.4232], ["N", 0.6667, 0.3333, 0.4232], ["N", 0.8333, 0.6667, 0.4232], ["N", 0.8333, 0.1667, 0.4232], ["Ga", 0.0, 0.5, 0.381], ["Ga", 0.1667, 0.8333, 0.381], ["Ga", 0.0, 0.0, 0.381], ["Ga", 0.1667, 0.3333, 0.381], ["Ga", 0.3333, 0.6667, 0.381], ["Ga", 0.3333, 0.1667, 0.381], ["Ga", 0.5, 0.5, 0.381], ["Ga", 0.6667, 0.8333, 0.381], ["Ga", 0.5, 0.0, 0.381], ["Ga", 0.6667, 0.3333, 0.381], ["Ga", 0.8333, 0.6667, 0.381], ["Ga", 0.8333, 0.1667, 0.381], ["N", 0.1667, 0.6667, 0.3672], ["N", 0.3333, 1.0, 0.3672], ["N", 0.1667, 0.1667, 0.3672], ["N", 0.3333, 0.5, 0.3672], ["N", 0.5, 0.8333, 0.3672], ["N", 0.5, 0.3333, 0.3672], ["N", 0.6667, 0.6667, 0.3672], ["N", 0.8333, 1.0, 0.3672], ["N", 0.6667, 0.1667, 0.3672], ["N", 0.8333, 0.5, 0.3672], ["N", 0.0, 0.8333, 0.3672], ["N", 1.0, 0.3333, 0.3672], ["H", 0.3333, 1.0, 0.3452], ["H", 0.1667, 0.1667, 0.3452], ["H", 0.3333, 0.5, 0.3452], ["H", 0.5, 0.8333, 0.3452], ["H", 0.6667, 0.6667, 0.3452], ["H", 0.6667, 0.1667, 0.3452], ["H", 0.8333, 0.5, 0.3452], ["H", 0.0, 0.8333, 0.3452], ["H", 1.0, 0.3333, 0.3452], ["Ga", 0.9996, 0.4944, 0.0024], ["Ga", 0.1711, 0.8284, 0.0022], ["Ga", 0.0046, 0.0012, 0.0002], ["Ga", 0.1634, 0.328, 0.9981], ["Ga", 0.3349, 0.6612, 0.9974], ["Ga", 0.334, 0.1606, 0.0017], ["Ga", 0.4982, 0.4936, 0.9999], ["Ga", 0.6672, 0.8402, 1.0], ["Ga", 0.5021, 0.9969, 0.0017], ["Ga", 0.6674, 0.3376, 0.003], ["Ga", 0.8417, 0.6729, 0.9966], ["Ga", 0.8254, 0.1569, 0.9978], ["N", 0.1688, 0.6601, 0.0147], ["N", 0.3342, 0.9962, 0.015], ["N", 0.1704, 0.1677, 0.0136], ["N", 0.331, 0.4935, 0.0128], ["N", 0.4964, 0.8288, 0.0147], ["N", 0.4972, 0.33, 0.0151], ["N", 0.6691, 0.6678, 0.0109], ["N", 0.8402, 0.0022, 0.0144], ["N", 0.6683, 0.1673, 0.0144], ["N", 0.8363, 0.5053, 0.0139], ["N", 0.0049, 0.8344, 0.0136], ["N", 0.9968, 0.3251, 0.0131], ["Ga", 0.168, 0.6658, 0.0561], ["Ga", 0.3335, 0.9995, 0.0566], ["Ga", 0.1669, 0.1674, 0.0557], ["Ga", 0.3323, 0.4992, 0.0551], ["Ga", 0.4988, 0.832, 0.056], ["Ga", 0.4991, 0.3331, 0.0566], ["Ga", 0.6677, 0.6673, 0.0546], ["Ga", 0.8346, 0.0011, 0.0559], ["Ga", 0.6676, 0.1665, 0.0561], ["Ga", 0.8343, 0.502, 0.056], ["Ga", 0.0001, 0.8333, 0.0557], ["Ga", 0.9995, 0.3312, 0.0554], ["N", 0.0, 0.5, 0.0698], ["N", 0.1667, 0.8333, 0.0698], ["N", 0.0, 0.0, 0.0698], ["N", 0.1667, 0.3333, 0.0698], ["N", 0.3333, 0.6667, 0.0698], ["N", 0.3333, 0.1667, 0.0698], ["N", 0.5, 0.5, 0.0698], ["N", 0.6667, 0.8333, 0.0698], ["N", 0.5, 0.0, 0.0698], ["N", 0.6667, 0.3333, 0.0698], ["N", 0.8333, 0.6667, 0.0698], ["N", 0.8333, 0.1667, 0.0698], ["Ga", 0.0, 0.5, 0.112], ["Ga", 0.1667, 0.8333, 0.112], ["Ga", 0.0, 0.0, 0.112], ["Ga", 0.1667, 0.3333, 0.112], ["Ga", 0.3333, 0.6667, 0.112], ["Ga", 0.3333, 0.1667, 0.112], ["Ga", 0.5, 0.5, 0.112], ["Ga", 0.6667, 0.8333, 0.112], ["Ga", 0.5, 0.0, 0.112], ["Ga", 0.6667, 0.3333, 0.112], ["Ga", 0.8333, 0.6667, 0.112], ["Ga", 0.8333, 0.1667, 0.112], ["N", 0.1667, 0.6667, 0.1258], ["N", 0.3333, 1.0, 0.1258], ["N", 0.1667, 0.1667, 0.1258], ["N", 0.3333, 0.5, 0.1258], ["N", 0.5, 0.8333, 0.1258], ["N", 0.5, 0.3333, 0.1258], ["N", 0.6667, 0.6667, 0.1258], ["N", 0.8333, 1.0, 0.1258], ["N", 0.6667, 0.1667, 0.1258], ["N", 0.8333, 0.5, 0.1258], ["N", 0.0, 0.8333, 0.1258], ["N", 1.0, 0.3333, 0.1258], ["Ga", 0.1667, 0.6667, 0.168], ["Ga", 0.3333, 1.0, 0.168], ["Ga", 0.1667, 0.1667, 0.168], ["Ga", 0.3333, 0.5, 0.168], ["Ga", 0.5, 0.8333, 0.168], ["Ga", 0.5, 0.3333, 0.168], ["Ga", 0.6667, 0.6667, 0.168], ["Ga", 0.8333, 1.0, 0.168], ["Ga", 0.6667, 0.1667, 0.168], ["Ga", 0.8333, 0.5, 0.168], ["Ga", 0.0, 0.8333, 0.168], ["Ga", 1.0, 0.3333, 0.168], ["N", 0.0, 0.5, 0.1818], ["N", 0.1667, 0.8333, 0.1818], ["N", 0.0, 0.0, 0.1818], ["N", 0.1667, 0.3333, 0.1818], ["N", 0.3333, 0.6667, 0.1818], ["N", 0.3333, 0.1667, 0.1818], ["N", 0.5, 0.5, 0.1818], ["N", 0.6667, 0.8333, 0.1818], ["N", 0.5, 0.0, 0.1818], ["N", 0.6667, 0.3333, 0.1818], ["N", 0.8333, 0.6667, 0.1818], ["N", 0.8333, 0.1667, 0.1818], ["Ga", 0.0, 0.5, 0.224], ["Ga", 0.1667, 0.8333, 0.224], ["Ga", 0.0, 0.0, 0.224], ["Ga", 0.1667, 0.3333, 0.224], ["Ga", 0.3333, 0.6667, 0.224], ["Ga", 0.3333, 0.1667, 0.224], ["Ga", 0.5, 0.5, 0.224], ["Ga", 0.6667, 0.8333, 0.224], ["Ga", 0.5, 0.0, 0.224], ["Ga", 0.6667, 0.3333, 0.224], ["Ga", 0.8333, 0.6667, 0.224], ["Ga", 0.8333, 0.1667, 0.224], ["N", 0.1667, 0.6667, 0.2378], ["N", 0.3333, 1.0, 0.2378], ["N", 0.1667, 0.1667, 0.2378], ["N", 0.3333, 0.5, 0.2378], ["N", 0.5, 0.8333, 0.2378], ["N", 0.5, 0.3333, 0.2378], ["N", 0.6667, 0.6667, 0.2378], ["N", 0.8333, 1.0, 0.2378], ["N", 0.6667, 0.1667, 0.2378], ["N", 0.8333, 0.5, 0.2378], ["N", 0.0, 0.8333, 0.2378], ["N", 1.0, 0.3333, 0.2378], ["H", 0.3333, 1.0, 0.2598], ["H", 0.1667, 0.1667, 0.2598], ["H", 0.3333, 0.5, 0.2598], ["H", 0.5, 0.8333, 0.2598], ["H", 0.6667, 0.6667, 0.2598], ["H", 0.6667, 0.1667, 0.2598], ["H", 0.8333, 0.5, 0.2598], ["H", 0.0, 0.8333, 0.2598], ["H", 1.0, 0.3333, 0.2598], ["Al", 0.7501, 0.6452, 0.9286], ["N", 0.896, 0.1931, 0.8524], ["O", 0.1218, 0.2916, 0.9571], ["O", 0.4595, 0.3315, 0.7485], ["Al", 0.5549, 0.7545, 0.7278], ["Al", 0.3151, 0.9629, 0.6616], ["N", 0.568, 0.0585, 0.8661], ["O", 0.7258, 0.0352, 0.8101], ["Al", 0.8295, 0.6816, 0.7122], ["N", 0.8907, 0.7025, 0.9553], ["Al", 0.1839, 0.1437, 0.793], ["O", 0.2279, 0.2781, 0.8621], ["Al", 0.2886, 0.7559, 0.9382], ["O", 0.4482, 0.6045, 0.8437], ["O", 0.3631, 0.2589, 0.8067], ["O", 0.6341, 0.7039, 0.9379], ["Al", 0.7751, 0.6359, 0.8164], ["O", 0.9295, 0.5036, 0.7662], ["O", 0.9909, 0.9844, 0.8648], ["O", 0.9731, 0.3411, 0.9076], ["Al", 0.0486, 0.1605, 0.854], ["Al", 0.5694, 0.2097, 0.8804], ["Al", 0.6938, 0.6962, 0.7674], ["Al", 0.1844, 0.1597, 0.941], ["Al", 0.5187, 0.3556, 0.7847], ["O", 0.1588, 0.8269, 0.6441], ["O", 0.4935, 0.7898, 0.8083], ["N", 0.5349, 0.1961, 0.9194], ["O", 0.6479, 0.4848, 0.9128], ["O", 0.3761, 0.5172, 0.6986], ["O", 0.4755, 0.4587, 0.96], ["O", 0.5054, 0.0406, 0.9632], ["O", 0.735, 0.7658, 0.8049], ["N", 0.1641, 0.4527, 0.7488], ["O", 0.2921, 0.8832, 0.6959], ["Al", 0.2727, 0.5621, 0.722], ["O", 0.7485, 0.3552, 0.8747], ["O", 0.3385, 0.9075, 0.9157], ["Al", 0.3507, 0.2241, 0.8445], ["N", 0.3531, 0.6574, 0.9571], ["Al", 0.6766, 0.4694, 0.8746], ["N", 0.671, 0.8494, 0.8618], ["O", 0.299, 0.1219, 0.6494], ["N", 0.1724, 0.6128, 0.8098], ["O", 0.3779, 0.0705, 0.7396], ["O", 0.173, 0.589, 0.6947], ["Al", 0.4442, 0.9091, 0.8859], ["O", 0.4791, 0.9734, 0.6479], ["N", 0.9444, 0.293, 0.783], ["Al", 0.4972, 0.4559, 0.7176], ["Al", 0.9722, 0.679, 0.7672], ["Al", 0.7033, 0.0335, 0.8508], ["O", 0.0682, 0.1404, 0.6877], ["O", 0.8446, 0.2086, 0.6391], ["O", 0.8678, 0.7614, 0.9022], ["O", 0.5664, 0.7703, 0.6893], ["O", 0.7435, 0.6118, 0.8524], ["Al", 0.3684, 0.3747, 0.8871], ["O", 0.2733, 0.0558, 0.8557], ["O", 0.8858, 0.2897, 0.6898], ["Al", 0.2948, 0.189, 0.7332], ["N", 0.8514, 0.7204, 0.7502], ["Al", 0.1272, 0.9449, 0.8746], ["O", 0.5464, 0.6032, 0.7423], ["N", 0.3327, 0.7357, 0.8679], ["O", 0.8677, 0.8512, 0.6966], ["Al", 0.466, 0.6183, 0.6677], ["O", 0.7908, 0.0325, 0.6808], ["Al", 0.4483, 0.5831, 0.9397], ["Al", 0.6691, 0.8783, 0.9328], ["Al", 0.6769, 0.518, 0.6604], ["O", 0.6266, 0.2738, 0.783], ["O", 0.3338, 0.6298, 0.6459], ["Al", 0.9812, 0.0135, 0.7149], ["O", 0.5235, 0.5204, 0.6453], ["O", 0.3518, 0.2792, 0.6999], ["O", 0.5124, 0.9787, 0.7624], ["Al", 0.9909, 0.3372, 0.9438], ["Al", 0.1406, 0.7205, 0.7104], ["N", 0.665, 0.5336, 0.698], ["Al", 0.3356, 0.6756, 0.8287], ["Al", 0.9535, 0.1657, 0.6631], ["N", 0.0048, 0.517, 0.6456], ["O", 0.18, 0.2151, 0.7593], ["O", 0.6418, 0.5257, 0.7917], ["O", 0.1835, 0.7975, 0.9627], ["Al", 0.8084, 0.3284, 0.7692], ["O", 0.9162, 0.1182, 0.7327], ["O", 0.701, 0.3734, 0.6463], ["Al", 0.0568, 0.6514, 0.831], ["Al", 0.9046, 0.1744, 0.8119], ["Al", 0.9608, 0.8975, 0.9316], ["O", 0.4196, 0.5451, 0.9013], ["O", 0.8188, 0.2168, 0.9587], ["Al", 0.3866, 0.0522, 0.9382], ["Al", 0.0509, 0.268, 0.7534], ["Al", 0.4777, 0.6985, 0.8788], ["O", 0.9518, 0.0087, 0.6418], ["O", 0.6655, 0.8503, 0.7569], ["Al", 0.8222, 0.8548, 0.6599], ["N", 0.1495, 0.329, 0.6496], ["O", 0.1357, 0.0164, 0.7265], ["Al", 0.6025, 0.9198, 0.7838], ["Al", 0.1506, 0.6668, 0.8806], ["O", 0.031, 0.0183, 0.9606], ["O", 0.6833, 0.9375, 0.9673], ["O", 0.332, 0.2869, 0.92], ["Al", 0.654, 0.1988, 0.9484], ["O", 0.1252, 0.6556, 0.9175], ["Al", 0.4173, 0.9172, 0.7263], ["N", 0.496, 0.332, 0.8676], ["O", 0.9807, 0.6807, 0.6942], ["Al", 0.16, 0.5052, 0.6612], ["O", 0.003, 0.4923, 0.9619], ["O", 0.0977, 0.7768, 0.8623], ["O", 0.0551, 0.1475, 0.8151], ["O", 0.3913, 0.7437, 0.7306], ["O", 0.5805, 0.0073, 0.7053], ["N", 0.1443, 0.7601, 0.7479], ["O", 0.1728, 0.9872, 0.7868], ["Al", 0.6049, 0.7455, 0.829], ["Al", 0.5169, 0.3445, 0.9369], ["O", 0.8361, 0.9551, 0.9163], ["Al", 0.0888, 0.4978, 0.7788], ["O", 0.128, 0.9994, 0.9134], ["Al", 0.608, 0.934, 0.6718], ["Al", 0.2323, 0.2299, 0.6709], ["O", 0.0197, 0.5224, 0.8605], ["Al", 0.9942, 0.6789, 0.6567], ["Al", 0.8258, 0.8738, 0.8813], ["Al", 0.0243, 0.6517, 0.9477], ["Al", 0.1905, 0.9364, 0.7533], ["Al", 0.5519, 0.1494, 0.7549], ["Al", 0.9089, 0.3481, 0.874], ["O", 0.5252, 0.8328, 0.9092], ["O", 0.7215, 0.2222, 0.7387], ["O", 0.3158, 0.1353, 0.961], ["N", 0.834, 0.6876, 0.6453], ["O", 0.9435, 0.6723, 0.8073], ["O", 0.6622, 0.8382, 0.6425], ["Al", 0.8465, 0.35, 0.6586], ["O", 0.647, 0.3434, 0.9637], ["Al", 0.7796, 0.1391, 0.7122]]}, "definitions": "The barrier for holes is the channel's valence edge less the insulator's, and that for electrons is the insulator's conduction edge less the channel's. By our own rule, the glass's valence edge passes over one filled level for every 20 anions, which in oxides usually puts it 0.2 to 0.7 eV under the highest, and with nitrogen can put it further. Its conduction edge passes over up to as many empty levels that are spread over fewer than ten atoms.", "run_times": ["r²SCAN and HSE06 on the channel's crystal (4 atoms): 11 s on 16 vCPUs (Intel Xeon).", "melt, quench and vibrations of the glass with PET-MAD, 6 runs (130 atoms): 1,934 to 3,005 s each on 4 vCPUs (AMD EPYC).", "r²SCAN relaxation of the glass in the DFT code, 6 runs (130 atoms): 76 to 394 s each on 16 vCPUs (AMD EPYC, Intel Xeon).", "levels of the glass in the DFT code, once with HSE06 and twice with dielectric-dependent PBE0, 6 runs (130 atoms): 138 to 437 s each on 16 vCPUs (AMD EPYC, Intel Xeon).", "melt and quench of the insulator on the channel with PET-MAD, 10 runs (311 atoms): 803 to 2,347 s each on 16 vCPUs (AMD EPYC, Intel Xeon).", "r²SCAN relaxation of the stack in the DFT code, 10 runs (401 atoms): 290 to 857 s each on 16 vCPUs (AMD EPYC, Intel Xeon)."]}